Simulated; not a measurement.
{"formula": "LaY7O12", "space_group": "C2/c", "property": "point defect", "of": {"defect": "Zr on La's site"}, "method": {"name": "r²SCAN supercell at one k-point, searched from several starting structures in PBEsol, relaxed in VASP, given its energies by single points in our DFT code, corrected for its size, and set against HSE06's band edges", "program": "VASP 6.6.1 for the supercells' structures, with our DFT code for their energies, our DFT code for the band edges and the permittivity, and pydefect 0.10.1 for the correction", "known_error": "Twenty donors' levels were 0.15 eV from measured ones on average, but the seven deeper than 0.1 eV were 0.4 off and the worst 1.4; formation energies were 0.5 eV off for Schottky and Frenkel pairs, nearly all in halides, and a like calculation of neutral oxygen vacancies was 0.8 eV off. All those tests but the oxygen vacancies' had VASP's energies for the supercells, and not our DFT code's. The cells weren't relaxed again in our DFT code, which would usually change the energies only slightly."}, "notes": ["Charges from +1 to −1 were calculated, in a supercell of 80 atoms whose images lie 10.7 Å apart. There, at one mean-value k-point, away from Γ, VASP relaxed nine defect structures with PBEsol, and then, with r²SCAN, the best at each charge that the defect held. A relaxation stops, often at its first step in the second functional, once it is predicted to gain under 4 meV more in the first or 8 meV in the second, and that gain is counted. One that runs out of steps may have up to 50 meV left. The size correction (after Kumagai and Oba) uses a static permittivity of 13.7 to 13.8 by axis.", "Places off the site weren't searched at a charge of +1, and so small an ion may lie lower at one. Only the nearest neighbours are listed, so longer bonds may be left out. HSE06 often makes so wide a gap too narrow, by a few tenths of an eV or, in the widest, by over 2 eV, so levels may lie further from one edge or both than is given, and one just inside the true gap may be missed. The edges' error also passes into the formation energies of charged states, and of those with a shallow or localised carrier.", "The remaining notes are on the crystal's structure and ground state.", "The gap in r²SCAN is typically 20 to 30% too narrow, by our tests."], "caution": "Some of these results are doubtful; see the notes after them.", "values": {"host_band_gap_eV": 5.57, "stable_charges": [1, 0], "further_charges_may_be_stable": true, "transition_levels": [{"charges": "+1/0", "above_valence_band_eV": null, "below_conduction_band_eV": null}], "formation_energy_with_fermi_level_at_valence_band_top_eV": {"+1": -4.17, "0": null, "-1": 6.0}, "formation_energy_with_fermi_level_in_mid_gap_eV": -1.38, "growth_for_these_energies": {"favours_the_defect": "most", "chemical_potentials_from_elements_at_0_K_eV": {"Zr": -0.09, "La": -0.5}, "in_equilibrium_with": ["the phases into which the crystal would decompose, in its place", "solid Y₂O₃ from the Materials Project", "solid Zr₃O from the Materials Project", "solid La₂Zr₂O₇ from the Materials Project"]}, "unpaired_electrons": {"+1": 0, "0": 1}}, "structure": {"cell": {"a": 15.083, "b": 10.706, "c": 10.697, "beta": 134.75}, "sites": [["La", "4a", 0, 0, 0], ["Y", "4b", 0, 0.5, 0], ["Y", "4e", 0, 0.2235, 0.25], ["Y", "4e", 0, 0.7151, 0.25], ["Y", "8f", 0.2194, 0.2513, 0.721], ["Y", "8f", 0.2463, 0.4982, 0.5269], ["O", "8f", 0.0967, 0.3718, 0.4577], ["O", "8f", 0.1067, 0.1333, 0.7555], ["O", "8f", 0.1278, 0.3584, 0.0296], ["O", "8f", 0.1333, 0.1453, 0.2381], ["O", "8f", 0.1407, 0.404, 0.7699], ["O", "8f", 0.1463, 0.107, 0.5146]], "relaxed_in": "r²SCAN", "starting_structure": "an ordered model of a disordered alloy, made by putting other elements into a structure from the Materials Project or the Crystallography Open Database and relaxing it with the learned potential PET-OMat"}, "ground_state": {"method": "r²SCAN", "program": "our DFT code", "energy_above_hull_meV_per_atom": 13, "magnetic_order": "none"}, "notes_on_the_results": {"notes": ["Aligned by the mean electrostatic potential, HSE06's valence-band top lies 0.72 eV below r²SCAN's, and its conduction-band bottom 0.23 eV above r²SCAN's, whose gap is 4.61 eV with the supercell's settings. Unless it is said below, a deep level stays put while those edges move, so its depth changes by that edge's shift.", "The formation energies and levels are from single points in our DFT code with r²SCAN, at the same k-point, on the structures that VASP relaxed: the perfect cell's and the defect's at charges of +1, 0 and −1, and also as the trapped electron distorts it. The elements' energies are our DFT code's too, as the chemical potentials are. The structures, the spins, the orbitals that decide which states count and the relaxation that follows a capture are VASP's. So are r²SCAN's own gap and band edges above.", "It isn't known whether the defect can turn negative.", "At a charge of +1, it has 6 O at 2.15 Å, where La had 6 O at 2.39 to 2.43 Å. At a charge of 0 the defect has the localised electron. 73% of its orbital is on one Zr. The Zr's 6 bonds to O, of 2.15 Å, lengthen by 0.08 Å.", "These energies put the crystal 13 meV per atom above its competing phases of other formulas, which is within the functional's error, so it is taken as level with them, which narrows the chemical potentials' range or fixes them.", "The following capture's numbers are only for information, and aren't settled, since the energy of one of its two charges isn't. At a charge of 0 the defect can capture a hole from the valence-band top, which frees 4.50 eV. The atoms then move, by 1.7 amu^½ Å in mass-weighted distance, and give 1.03 eV to phonons, so the emission peaks at 3.47 eV. Of that relaxation, 0.35 eV is the correction for the cell's size, mostly for the ions' polarisation beyond it. The motion and its forces are only those within the cell. By the forces that set off that motion, the phonons' mean energy is 62 meV, and so the Huang–Rhys factor is 17. That makes the band 0.59 eV wide at half its height in the cold, and 0.65 eV at 300 K. The two states' parabolas cross 2.9 eV up, which is the classical barrier to capture without light. Any error in HSE06's gap passes into these energies.", "Where Zr has a partly filled d or f shell, its levels are less sure, since r²SCAN misplaces such a shell. Much of the conduction-band bottom lies on La, whose 4f levels r²SCAN misplaces, so the defect's levels are less sure than usual.", "At a charge of 0 the electron settles deeply on Zr, whose empty d levels r²SCAN may put far too low, so that charge's energy and levels aren't settled.", "These numbers aren't settled, and are only for information. With the Fermi level at the valence-band top, the formation energy came out at 0.33 eV at a charge of 0. A localised carrier's energy is from an orbital of the distorted cell without it, and moves with its band edge from r²SCAN to HSE06. Counted from the valence-band top, the runs put the level (+1/0) at 4.50 eV.", "O₂ is taken as no richer than at 1000 K and 1 bar, and all else is at 0 K. With the Fermi level less than 4.17 eV above the valence-band top its energy is below zero, so it would form until it had pushed the Fermi level back."]}, "run_times": {"this_property": ["Our DFT code, r²SCAN single point (40 atoms, 24 k-points): 9 s on 16 vCPUs (AMD EPYC).", "Our DFT code, r²SCAN single point, 5 runs (80 atoms, 1 k-point): from 18 s to 82 s (spin-polarised) on 4 vCPUs (Intel Xeon), summing to 4.5 min.", "Our DFT code, HSE06 single point with band energies (40 atoms, 2×2×2 k-mesh, bands at 3 k-points): 4.6 min on 16 vCPUs (AMD EPYC).", "Our DFT code, r²SCAN single point with band energies (40 atoms, 32 k-points, bands at 4 k-points): 17 s on 16 vCPUs (AMD EPYC).", "Our DFT code, r²SCAN single point with band energies (40 atoms, 32 k-points, bands at 12 k-points): 64 s on 4 vCPUs (Intel Xeon).", "Our DFT code, r²SCAN DFPT Γ-point phonons, permittivity and Born charges with their ground state (40 atoms, 24 k-points, further k-points of its own for the field's response): 3.0 min on 16 vCPUs (AMD EPYC).", "pydefect, finite-size charge corrections, 17 runs: 2 to 5 s each on 4 vCPUs, summing to 54 s.", "Its runs, timed or not, include those on the perfect crystal, and any on an element, but not those behind its hull of competing phases."]}}